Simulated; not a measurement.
{"material": "amorphous In₅₁Zn₂₂Sn₁₈Hf₉ oxide", "family": "amorphous oxide semiconductors", "design": {"base": "In", "second": "Sn", "second_percent": 18, "third": "Hf", "third_percent": 9, "fourth": "Zn", "fourth_percent": 22}, "nominal_atomic_percent": {"Hf": 3.56, "In": 20.2, "O": 60.4, "Sn": 7.13, "Zn": 8.71}, "method": "One cell of this glass, which learned potentials quenched from the melt and DFT then relaxed. One cell's values scatter about the glass's. Springs kept the hot anions from pairing. So fast a quench leaves more disorder than a real glass has, and the composition may really crystallise or unmix. VASP then calculated the cells in r²SCAN+rVV10 at one k-point, without spin. A cell counts as relaxed if no force is over 0.15 eV/Å. A learned potential proposes how the ions follow a strain or a field, and directions in which it slides are pinned. That can leave one cell's modulus a fifth too high. The moduli are Voigt's averages, an upper bound. Neighbours are counted within 1.32 times the cation's usual distance to its three nearest anions, and their means are over the cations. The mean bond length averages each kind of bond's median. The formation energy is from the elements' crystals and molecules, whose runs had their own cutoff and k-meshes, with no correction. The electrons' responses are plain r²SCAN's. ε∞ is from our DFT code, by perturbation theory on a 3×3×3 mesh, with the cells as VASP had relaxed them. The ions' part of κ is VASP's, with Born charges from a finite field at one k-point. The spectrum is VASP's, of independent electrons on a 3×3×3 mesh, with the empty bands raised by HSE06's shift. Tauc's line is fitted where α is 30,000 to 200,000 per cm, and no gap is given where it ends well below the cells' lowest transitions. The index is at 633 nm, from our DFT code's ε∞, with that spectrum's dispersion.", "check_against_measurements": {"summary": "Against measurements on dense films and bulk glasses of oxides and oxynitrides, this method's mean error, and its root-mean-square error in a change, were: density 1% low and 5% (45 cases); Young's modulus 18% low and 21% (29 cases); index 1% high and 3% (34 cases); dielectric constant κ 3% low and 37% (76 cases); Tauc gap 13% low and 23% (31 cases, and 1 with no value). Over amorphous materials of all sorts, they were 1% high and 2% for 50 bond lengths, and 1% high and 13% for 53 coordination numbers. No formation energy or thermal conductivity was compared. Those cases had ε∞ from VASP's finite field at one k-point, so the index and κ with our DFT code's ε∞ haven't been compared with measurements.", "properties": {"density": {"bar": "met", "least_change_taken_as_resolved": "12%"}, "Young's modulus": {"bar": "missed, with an error in a change of 21% (23% among films), against a bar of 11% and 64% for predicting no change", "least_change_taken_as_resolved": "26%"}, "refractive index": {"bar": "missed, with an error in a change of 4.1% among films, against a bar of 3.5% and 19% for predicting no change", "least_change_taken_as_resolved": "7%"}, "dielectric constant κ": {"bar": "missed, with an error in a change of 37% (45% among films), against a bar of 15% and 90% for predicting no change", "least_change_taken_as_resolved": "57%"}, "mean bond length": {"bar": "missed, with an error in a change of 2.7% among films, against a bar of 2% and 22% for predicting no change", "least_change_taken_as_resolved": "4%"}, "mean coordination number": {"bar": "missed, with an error in a change of 13% (15% among films), against a bar of 10% and 69% for predicting no change", "least_change_taken_as_resolved": "17%"}}}, "atoms_in_the_cell": {"Hf": 3, "In": 20, "O": 59, "Sn": 7, "Zn": 9}, "density_g_per_cm3": 6.743, "youngs_modulus_gpa": 115.979, "mean_coordination": 5.385, "mean_bond_length_angstrom": 2.104, "formation_energy_ev_per_atom": -1.918, "static_dielectric_constant": 14.843, "refractive_index": 2.118, "bulk_modulus_gpa": 118.105, "shear_modulus_gpa": 43.395, "electronic_dielectric_constant": 4.273, "hse06_gap_between_levels_at_gamma_ev": 2.446, "failures": [], "structure_from_the_learned_potential": {"cubic_cell_side_angstrom": 10.867, "positions_angstrom": {"Hf": [[0.466, 7.85, 4.51], [6.559, 2.784, 6.276], [8.429, 6.428, 9.415]], "In": [[3.603, 3.114, 9.112], [5.839, 5.549, 3.852], [3.129, 2.793, 5.775], [0.095, 6.795, 1.25], [5.331, 5.531, 7.773], [10.265, 0.819, 0.05], [7.985, 7.385, 6.293], [1.316, 5.944, 6.935], [4.285, 0.15, 7.929], [2.58, 2.098, 1.434], [8.525, 0.528, 2.88], [3.301, 7.42, 2.102], [10.527, 8.927, 9.05], [2.695, 6.333, 9.692], [5.593, 0.948, 0.275], [1.036, 4.852, 3.95], [8.788, 4.408, 3.903], [2.724, 9.99, 0.128], [4.289, 7.926, 5.774], [9.703, 3.553, 6.901]], "O": [[9.337, 10.69, 9.271], [7.774, 4.756, 10.729], [3.401, 9.483, 9.055], [4.621, 2.567, 1.558], [1.002, 10.659, 9.941], [10.542, 3.357, 4.921], [2.1, 4.692, 8.438], [7.985, 4.097, 5.775], [5.021, 0.329, 4.08], [2.156, 1.363, 4.551], [2.863, 1.703, 7.524], [10.015, 5.177, 2.381], [8.95, 7.887, 8.082], [9.566, 8.477, 5.29], [5.047, 3.486, 7.451], [8.038, 2.414, 7.757], [4.342, 7.304, 8.11], [1.54, 3.297, 2.764], [10.059, 0.418, 4.322], [10.195, 8.013, 2.775], [6.273, 8.649, 5.954], [9.863, 2.868, 10.583], [5.022, 6.008, 5.654], [9.452, 10.339, 1.381], [3.548, 9.926, 6.136], [1.585, 8.539, 1.157], [8.237, 10.584, 6.577], [6.886, 3.965, 2.957], [7.216, 1.564, 4.641], [6.686, 0.91, 2.003], [5.927, 0.897, 6.863], [7.171, 1.494, 9.979], [1.352, 9.557, 3.935], [0.222, 2.576, 8.08], [4.09, 1.198, 9.823], [3.274, 0.092, 1.979], [7.311, 9.663, 3.545], [0.758, 0.938, 1.794], [7.751, 6.46, 4.274], [6.103, 9.945, 8.722], [9.327, 2.517, 2.64], [9.789, 7.455, 10.514], [1.28, 7.471, 8.502], [2.304, 4.611, 5.592], [7.335, 5.91, 7.706], [1.955, 2.757, 10.424], [4.168, 8.676, 3.57], [2.125, 7.604, 5.843], [5.188, 9.711, 0.544], [9.897, 4.977, 8.576], [6.624, 7.128, 10.191], [0.545, 10.065, 7.296], [4.969, 6.097, 2.086], [10.743, 6.03, 5.4], [1.142, 5.453, 0.027], [4.54, 4.926, 9.788], [4.993, 3.159, 4.809], [1.607, 6.642, 3.08], [3.795, 7.527, 0.052]], "Sn": [[6.623, 10.517, 5.327], [5.771, 2.24, 3.188], [0.503, 3.933, 9.636], [7.661, 0.345, 8.391], [5.193, 8.45, 9.717], [0.297, 1.89, 3.576], [3.1, 10.479, 4.073]], "Zn": [[5.802, 5.555, 0.363], [0.316, 9.766, 2.157], [10.05, 10.289, 5.96], [1.092, 0.868, 8.175], [8.448, 8.112, 3.493], [2.161, 8.946, 7.423], [9.093, 3.896, 1.209], [8.017, 3.181, 9.631], [5.6, 9.772, 2.468]]}}, "structure_relaxed_by_dft": {"cubic_cell_side_angstrom": 10.856, "positions_angstrom": {"Hf": [[0.476, 7.846, 4.496], [6.546, 2.776, 6.264], [8.423, 6.405, 9.405]], "In": [[3.598, 3.101, 9.107], [5.827, 5.509, 3.869], [3.125, 2.813, 5.78], [0.105, 6.796, 1.238], [5.334, 5.516, 7.778], [10.251, 0.832, 0.057], [7.992, 7.369, 6.277], [1.273, 5.936, 6.934], [4.269, 0.142, 7.926], [2.594, 2.114, 1.426], [8.515, 0.54, 2.892], [3.308, 7.415, 2.101], [10.507, 8.927, 9.038], [2.692, 6.337, 9.666], [5.574, 0.937, 0.286], [1.028, 4.855, 3.934], [8.789, 4.422, 3.905], [2.714, 10.018, 0.127], [4.276, 7.904, 5.774], [9.687, 3.527, 6.885]], "O": [[9.306, 10.68, 9.283], [7.774, 4.75, 10.709], [3.392, 9.461, 9.056], [4.629, 2.587, 1.549], [0.993, 10.66, 9.933], [10.537, 3.348, 4.917], [2.103, 4.682, 8.421], [7.965, 4.101, 5.77], [5.018, 0.346, 4.089], [2.153, 1.361, 4.567], [2.865, 1.703, 7.523], [10.033, 5.169, 2.384], [8.937, 7.88, 8.071], [9.57, 8.474, 5.28], [5.029, 3.472, 7.432], [8.03, 2.398, 7.739], [4.329, 7.286, 8.107], [1.581, 3.294, 2.781], [10.063, 0.42, 4.319], [10.19, 8.004, 2.759], [6.261, 8.627, 5.955], [9.845, 2.875, 10.559], [5.018, 5.989, 5.667], [9.432, 10.341, 1.382], [3.548, 9.912, 6.136], [1.599, 8.535, 1.143], [8.223, 10.567, 6.57], [6.9, 3.956, 2.944], [7.215, 1.566, 4.638], [6.685, 0.911, 1.997], [5.908, 0.896, 6.857], [7.116, 1.505, 9.95], [1.365, 9.548, 3.916], [0.219, 2.569, 8.066], [4.047, 1.171, 9.841], [3.301, 0.111, 1.982], [7.307, 9.657, 3.548], [0.78, 0.945, 1.785], [7.737, 6.449, 4.264], [6.088, 9.937, 8.718], [9.338, 2.514, 2.628], [9.778, 7.446, 10.494], [1.267, 7.463, 8.489], [2.289, 4.626, 5.588], [7.335, 5.905, 7.705], [1.946, 2.755, 10.41], [4.171, 8.67, 3.575], [2.116, 7.59, 5.835], [5.19, 9.689, 0.548], [9.907, 4.981, 8.535], [6.619, 7.113, 10.182], [0.54, 10.062, 7.301], [4.946, 6.062, 2.109], [10.704, 6.023, 5.381], [1.14, 5.451, 0.012], [4.542, 4.898, 9.778], [4.99, 3.176, 4.792], [1.612, 6.643, 3.074], [3.82, 7.48, 0.058]], "Sn": [[6.607, 10.494, 5.326], [5.773, 2.245, 3.176], [0.503, 3.931, 9.617], [7.645, 0.343, 8.382], [5.191, 8.437, 9.715], [0.312, 1.889, 3.57], [3.105, 10.478, 4.074]], "Zn": [[5.769, 5.554, 0.375], [0.312, 9.764, 2.151], [10.044, 10.288, 5.961], [1.102, 0.873, 8.176], [8.443, 8.099, 3.479], [2.151, 8.938, 7.411], [9.077, 3.9, 1.206], [7.997, 3.17, 9.611], [5.599, 9.763, 2.469]]}}, "run_times": ["r²SCAN response to a field in our DFT code, 4 runs (98 to 101 atoms): 32 to 39 s each on one H100."]}